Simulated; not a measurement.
{"formula": "Mg2Cu4Al3", "space_group": "Cmce", "property": "orbital make-up of the electronic states", "method": {"name": "r²SCAN, with Löwdin's projections of the states", "program": "our DFT code", "known_error": "In our tests on 61 crystals, our DFT code and VASP agreed within 0.05 eV on a centre and 1 point on a share nine times in ten, but another choice of orbitals often changes a share by 10 to 60% of itself, and typically moves a centre by 0.1 eV, or by 0.3 for an early metal's d and 0.7 for a metal's p."}, "notes": ["Our DFT code projects the states on free atoms' orbitals, made orthogonal by Löwdin's method, and our own script averages over energy, so counts and shares are approximate.", "A shell's centre is the mean energy of the middle 80% of its filled states, over all its element's atoms, and its marks are the means around their 10% and 90% points. Its count includes its share of the bonds, so a formally empty shell has one too.", "Energies are from the Fermi level, and states are counted down to −12 eV, or −17 for Al 3p. A shell may have gaps between its marks, so its centre is a mean and needn't be a level. Weight in a distant band can pull a mark far out, and the centre too.", "Densities of states are of both spins, and are converged to about 5%, except beside narrow peaks and in dips. Those at the Fermi level are averaged over about 0.1 eV, so beside a steep edge they take in its tail.", "The rest of the states lies in shells that aren't named, such as most elements' outer s, or in no orbital, as between the atoms. Most metals' empty p shells aren't projected on, so their neighbours' counts and shares take in part of that weight."], "values": {"filled_shells": {"Cu 3d": {"electrons_per_atom": 9.8, "centre_eV": -3.64, "lower_mark_eV": -4.6, "upper_mark_eV": -2.7}, "Al 3p": {"electrons_per_atom": 2.8, "centre_eV": -3.38, "lower_mark_eV": -6.9, "upper_mark_eV": -0.6}}, "states_at_the_fermi_level_per_eV_per_atom": 0.35, "mean_states_per_eV_per_atom_in_ranges_from_the_fermi_level": {"−1.5 to 0 eV": 0.35, "−0.3 to 0 eV": 0.33, "0 to 0.3 eV": 0.28, "0 to 1.5 eV": 0.24}, "shares_at_the_fermi_level_percent": {"Al 3p": 50, "Cu 3d": 11, "the rest": 38}, "states_at_the_fermi_level_per_eV_per_atom_of_its_element": {"Cu 3d": 0.09, "Al 3p": 0.53}}, "structure": {"cell": {"a": 5.272, "b": 15.38, "c": 6.673}, "sites": [["Mg", "8f", 0, 0.0903, 0.3925], ["Cu", "8e", 0.25, 0.4217, 0.25], ["Cu", "8f", 0, 0.1618, 0.0132], ["Al", "4a", 0, 0, 0], ["Al", "8e", 0.25, 0.2566, 0.25]], "relaxed_in": "r²SCAN", "starting_structure": "a calculated one from the Alexandria database"}, "ground_state": {"method": "r²SCAN", "program": "our DFT code", "energy_above_hull_meV_per_atom": 70, "magnetic_order": "none"}, "notes_on_the_results": {"notes": ["Within 1.5 eV of the Fermi level the density of states, per eV and atom and averaged over about 0.1 eV, is highest (0.40) at −1.00 eV. Within 1.5 eV of the Fermi level it is lowest (0.18) at +0.95 eV."]}, "run_times": {"this_property": ["Our DFT code, r²SCAN single point with density of states (18 atoms, 294 k-points, 1,690-point k-mesh for the density of states): 98 s on 16 vCPUs (Intel Xeon)."]}}